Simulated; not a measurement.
{"material": "amorphous SiO₂/largely crystalline HfO₂ with an oxide layer of Bi", "family": "dipole layers between amorphous silica and largely crystalline hafnia", "design": {"dopant": "Bi", "codopant": null, "share": 50}, "added_cations_1e14_per_cm2": {"Bi": 7.26}, "method": "Learned potentials made this structure. NEP89 quenched the two films, and PET-MAD relaxed them, and then, with every mass set to 25 u, melted the middle of the stack at 5000 K, held it at 3200 K for 4.5 ps, cooled it to 1400 K in 9 ps and then to 100 K, and relaxed it. r²SCAN at 500 eV (PAW, Γ point, dipole correction) then relaxed it for up to 12 steps, towards 0.12 eV/Å. Atoms tagged 0 stayed where the potentials put them, and those tagged 2 moved as one body. The undoped stacks' and crystalline oxides' values were calculated beforehand in the DFT code, with the same PAW files. A threshold shift is the vacuum step of a blank, which is the same stack with a layer of HfO₂, less this stack's.", "check_against_measurements": "This method missed its check: for six elements, differences between mean shifts were 0.32 V off, where 0.25 was allowed and predicting no change gives 0.44. That supports a large change's direction, and not its size. The other quantities are unchecked. No measured shift was compared for Bi.", "limits": "There is no silicon channel, gate metal or fixed charge, and the layer was put at the interface by hand. The potentials have no explicit long-range electrostatics. PET-MAD's energies favour large dipoles more than r²SCAN's do, so it probably exaggerates differences between layers. The slab's free faces can set its gap. The melt's height is fixed by an assumed volume for each oxide, which the added thickness mostly repeats.", "note": "This is one small glass. Its step scatters from glass to glass by 0.6 to 1.2 V, depending on the layer, so only the mean of many is a prediction. A state's shares are as the DFT code divides it among the atoms, and another division would give other shares.", "zero_of_the_shifts": "The blank only adds HfO₂ to HfO₂, which should shift nothing, yet its vacuum step lies 0.26 ± 0.05 V from that of the stack with no layer, for an unknown cause. So the zero of these shifts is unsure by about that much, and those from the blank were mostly more negative than the measured ones.", "threshold_shift_of_all_cells_V": {"mean": -0.673, "standard_error": 0.064, "cells": 128, "mean_from_the_stack_with_no_layer": -0.408}, "r2SCAN": {"vacuum_step_hafnia_less_silica_eV": -1.086, "slab_gap_eV": 3.811, "highest_filled_state_shares": {"Si": 0.02, "O": 0.85, "Hf": 0.01, "Bi": 0.13}, "lowest_empty_state_shares": {"Si": 0.01, "O": 0.49, "Hf": 0.09, "Bi": 0.41}, "threshold_shift_V": 0.465, "largest_force_left_eV_per_angstrom": 0.116, "dopants": {"Bi": {"effective_coordination_number": 3.49, "oxygen_bond_angstrom": 2.177, "share_of_its_oxygens_on_Si": 0.48, "share_of_its_oxygens_on_Hf": 0.48}}, "Si_O_Si_bridges": 40, "oxygens_on_one_Si": 16, "O_O_bonds": 0}, "structure_from_the_learned_potentials": {"cell_angstrom": [10.5, 10.5, 30.0], "elements": "Si O O Si Si O O O O Si O O O Si O Si O Si O O O O Si O Si Si Si Si O O Si O O O Si Si Si Si O O O O Si O O O Si O O O O O O O O Si O O O O O O O O O Si O Si O Si O Si O O O Hf O O Hf O Hf Hf Hf O O Hf Hf O Hf O O O Hf O Hf O O O O O Hf Hf O O Hf O Hf O O O O O O Hf Hf O O Hf O O O O O Hf O Hf O O O Hf O Hf O O O Hf Hf O O Hf O O O O O O O O O O Bi Bi Bi O Bi O O O Bi Bi Bi Bi O O", "tags": "01111010111010101101110001110011001101001000010100111111110111100010000121221121212121122221121111212221221111211112212212112222221221121211212111111111111111111111", "positions_angstrom": [[6.169, 8.598, 8.71], [0.739, 9.965, 11.733], [9.698, 3.144, 9.968], [10.144, 9.785, 10.579], [6.893, 4.769, 11.679], [3.147, 6.063, 6.951], [3.503, 7.049, 11.067], [7.966, 6.501, 6.208], [5.568, 8.162, 10.121], [5.823, 8.554, 17.1], [8.806, 9.752, 14.325], [3.481, 0.656, 8.371], [2.222, 4.872, 11.477], [1.668, 5.991, 7.641], [5.55, 7.445, 12.698], [1.436, 3.488, 6.342], [2.702, 9.51, 13.541], [1.87, 0.108, 12.732], [7.749, 8.847, 8.901], [2.32, 1.879, 16.036], [5.012, 1.242, 10.394], [8.515, 5.196, 11.455], [9.06, 3.06, 6.688], [9.16, 4.525, 7.332], [2.323, 1.757, 8.558], [8.877, 3.559, 11.298], [3.105, 4.272, 12.722], [2.092, 6.353, 10.751], [2.502, 4.258, 5.329], [5.231, 5.897, 5.551], [9.098, 8.125, 9.344], [5.62, 6.964, 17.302], [0.892, 1.212, 9.08], [1.892, 6.64, 9.121], [5.098, 7.083, 11.217], [3.256, 1.731, 17.408], [6.396, 6.218, 6.695], [8.4, 8.438, 15.197], [6.425, 4.864, 7.632], [9.197, 1.808, 7.721], [6.659, 4.746, 13.291], [5.918, 7.503, 7.551], [6.14, 3.351, 7.055], [2.119, 2.193, 7.006], [5.834, 2.175, 8.125], [2.925, 2.719, 9.73], [3.899, 4.96, 5.978], [0.82, 7.038, 11.433], [10.445, 3.09, 5.747], [4.702, 3.563, 6.306], [9.651, 8.104, 16.195], [2.8, 1.065, 11.822], [7.23, 3.234, 11.156], [9.443, 3.013, 12.692], [5.81, 5.629, 10.856], [3.756, 2.078, 10.997], [4.192, 3.264, 12.002], [9.266, 0.629, 10.276], [7.493, 2.953, 6.173], [2.261, 3.302, 13.741], [9.128, 8.518, 11.01], [10.427, 9.086, 9.117], [2.878, 0.315, 18.172], [9.209, 6.753, 8.539], [0.376, 6.528, 6.72], [5.028, 0.92, 8.789], [8.205, 8.15, 18.674], [9.854, 1.72, 9.203], [5.696, 10.062, 8.289], [9.309, 6.097, 7.09], [1.32, 4.409, 7.702], [1.425, 2.286, 14.707], [7.259, 10.321, 22.854], [5.913, 10.003, 13.328], [2.005, 2.585, 24.619], [5.509, 3.957, 23.144], [0.455, 8.569, 18.586], [8.016, 5.589, 18.347], [3.761, 6.54, 24.247], [2.038, 9.248, 21.062], [2.009, 3.955, 23.146], [6.487, 2.647, 16.676], [9.008, 9.207, 23.146], [3.481, 8.417, 19.079], [5.512, 5.395, 24.67], [5.909, 5.38, 18.465], [0.424, 8.042, 20.566], [7.257, 7.795, 22.662], [0.261, 6.542, 24.247], [0.256, 7.794, 22.662], [9.009, 7.836, 24.62], [8.379, 1.934, 17.586], [3.569, 10.364, 20.1], [5.51, 0.145, 24.669], [8.985, 3.85, 18.018], [4.988, 1.355, 20.179], [10.415, 6.246, 19.646], [8.024, 3.916, 16.14], [2.006, 7.835, 24.622], [10.446, 0.745, 19.569], [2.008, 9.206, 23.148], [7.26, 6.542, 24.246], [3.754, 7.794, 22.663], [5.588, 3.704, 21.083], [0.259, 1.292, 24.244], [0.259, 10.32, 22.856], [0.44, 2.335, 20.492], [5.422, 4.337, 16.796], [2.388, 1.424, 20.64], [5.148, 9.129, 21.027], [0.255, 2.543, 22.66], [1.974, 6.394, 17.646], [0.392, 3.628, 18.886], [9.568, 6.989, 17.896], [7.071, 8.712, 20.18], [9.009, 0.145, 24.67], [3.752, 2.543, 22.66], [1.726, 5.246, 19.375], [0.26, 5.071, 22.857], [2.01, 0.144, 24.67], [1.962, 3.896, 20.99], [5.506, 2.587, 24.615], [2.073, 6.653, 20.749], [4.058, 7.22, 20.588], [2.012, 5.394, 24.671], [3.759, 1.293, 24.245], [9.006, 2.587, 24.616], [3.759, 5.07, 22.856], [5.506, 7.836, 24.618], [9.009, 3.957, 23.144], [3.12, 2.984, 18.439], [7.26, 1.293, 24.243], [3.758, 10.319, 22.856], [8.93, 3.063, 20.651], [0.21, 3.16, 15.306], [5.508, 9.207, 23.145], [3.795, 2.999, 20.426], [7.254, 2.546, 22.659], [3.939, 5.286, 19.551], [7.034, 2.251, 20.482], [9.01, 5.395, 24.67], [9.066, 8.807, 21.039], [7.26, 5.072, 22.854], [6.801, 3.383, 18.781], [10.149, 5.236, 16.873], [8.29, 7.132, 14.207], [1.045, 0.995, 13.834], [5.998, 6.852, 20.074], [6.685, 1.628, 14.958], [4.522, 8.998, 16.157], [0.018, 7.682, 13.235], [4.467, 0.071, 14.651], [5.608, 6.247, 14.379], [5.976, 9.382, 18.461], [7.597, 0.7, 13.315], [7.59, 0.346, 19.974], [0.652, 5.954, 14.296], [3.77, 5.369, 13.68], [9.007, 0.016, 18.282], [2.288, 8.608, 17.359], [9.083, 4.52, 14.38], [1.59, 5.019, 15.929], [7.07, 8.777, 16.055], [4.772, 1.549, 16.897]]}, "structure_after_r2SCAN": {"cell_angstrom": [10.5, 10.5, 30.0], "elements": "Si O O Si Si O O O O Si O O O Si O Si O Si O O O O Si O Si Si Si Si O O Si O O O Si Si Si Si O O O O Si O O O Si O O O O O O O O Si O O O O O O O O O Si O Si O Si O Si O O O Hf O O Hf O Hf Hf Hf O O Hf Hf O Hf O O O Hf O Hf O O O O O Hf Hf O O Hf O Hf O O O O O O Hf Hf O O Hf O O O O O Hf O Hf O O O Hf O Hf O O O Hf Hf O O Hf O O O O O O O O O O Bi Bi Bi O Bi O O O Bi Bi Bi Bi O O", "tags": "01111010111010101101110001110011001101001000010100111111110111100010000121221121212121122221121111212221221111211112212212112222221221121211212111111111111111111111", "positions_angstrom": [[6.169, 8.598, 8.71], [0.777, 10.043, 11.583], [9.654, 3.179, 9.883], [10.123, 9.809, 10.514], [6.765, 4.883, 11.528], [3.147, 6.063, 6.951], [3.381, 7.296, 11.126], [7.966, 6.501, 6.208], [5.526, 8.22, 10.113], [5.729, 8.802, 16.766], [8.641, 10.094, 14.066], [3.481, 0.656, 8.371], [2.316, 4.975, 11.382], [1.668, 5.991, 7.641], [5.486, 7.539, 12.719], [1.436, 3.488, 6.342], [2.554, 9.662, 13.542], [1.782, 0.241, 12.657], [7.749, 8.847, 8.901], [2.126, 2.074, 15.829], [5.01, 1.275, 10.386], [8.363, 5.316, 11.185], [9.06, 3.06, 6.688], [9.16, 4.525, 7.332], [2.323, 1.757, 8.558], [8.737, 3.688, 11.108], [3.109, 4.352, 12.653], [2.055, 6.464, 10.747], [2.502, 4.258, 5.329], [5.231, 5.897, 5.551], [9.098, 8.126, 9.338], [5.368, 7.252, 17.066], [0.892, 1.212, 9.08], [1.892, 6.64, 9.121], [4.985, 7.221, 11.25], [3.123, 2.042, 17.14], [6.396, 6.218, 6.695], [8.366, 8.715, 14.854], [6.425, 4.864, 7.632], [9.197, 1.808, 7.721], [6.685, 4.861, 13.158], [5.918, 7.503, 7.551], [6.14, 3.351, 7.055], [2.119, 2.193, 7.006], [5.834, 2.175, 8.125], [2.931, 2.753, 9.696], [3.899, 4.96, 5.978], [0.712, 7.024, 11.401], [10.445, 3.09, 5.747], [4.702, 3.563, 6.306], [9.606, 8.496, 15.91], [2.804, 1.148, 11.806], [7.092, 3.346, 10.976], [9.271, 3.184, 12.533], [5.584, 5.72, 10.836], [3.764, 2.137, 10.97], [4.208, 3.312, 11.985], [9.231, 0.652, 10.255], [7.493, 2.953, 6.173], [2.12, 3.432, 13.555], [9.134, 8.557, 10.979], [10.401, 9.109, 9.056], [2.756, 0.649, 17.926], [9.209, 6.753, 8.539], [0.376, 6.528, 6.72], [5.028, 0.92, 8.789], [8.153, 8.476, 18.435], [9.854, 1.72, 9.203], [5.696, 10.062, 8.289], [9.309, 6.097, 7.09], [1.32, 4.409, 7.702], [1.231, 2.471, 14.51], [7.088, 10.764, 22.529], [5.758, 10.236, 13.038], [1.835, 3.028, 24.295], [5.339, 4.4, 22.82], [0.354, 8.96, 18.265], [7.866, 5.939, 17.996], [3.59, 6.983, 23.922], [1.845, 9.678, 20.747], [1.838, 4.398, 22.822], [6.362, 2.954, 16.344], [8.838, 9.65, 22.822], [3.364, 8.8, 18.795], [5.341, 5.838, 24.346], [5.773, 5.697, 18.238], [0.245, 8.473, 20.246], [7.087, 8.238, 22.338], [0.09, 6.985, 23.922], [0.086, 8.237, 22.338], [8.838, 8.279, 24.296], [8.248, 2.288, 17.185], [3.397, 10.758, 19.852], [5.34, 0.588, 24.345], [8.838, 4.199, 17.676], [4.823, 1.75, 19.905], [10.251, 6.666, 19.359], [7.847, 4.294, 15.768], [1.836, 8.278, 24.298], [10.272, 1.172, 19.183], [1.838, 9.649, 22.824], [7.09, 6.984, 23.922], [3.583, 8.237, 22.339], [5.434, 4.146, 20.727], [0.089, 1.735, 23.92], [0.088, 10.762, 22.532], [0.273, 2.727, 20.166], [5.308, 4.673, 16.503], [2.211, 1.834, 20.348], [5.006, 9.527, 20.702], [0.085, 2.986, 22.336], [1.798, 6.757, 17.354], [0.238, 4.035, 18.586], [9.456, 7.337, 17.564], [6.94, 9.084, 19.862], [8.838, 0.588, 24.346], [3.582, 2.986, 22.336], [1.548, 5.678, 19.127], [0.09, 5.514, 22.533], [1.839, 0.587, 24.346], [1.79, 4.306, 20.681], [5.336, 3.029, 24.291], [1.915, 7.096, 20.464], [3.916, 7.598, 20.291], [1.841, 5.836, 24.347], [3.589, 1.735, 23.92], [8.836, 3.029, 24.292], [3.589, 5.513, 22.532], [5.336, 8.279, 24.294], [8.839, 4.4, 22.82], [2.988, 3.321, 18.133], [7.089, 1.736, 23.919], [3.588, 10.762, 22.532], [8.764, 3.439, 20.322], [0.034, 3.368, 15.098], [5.338, 9.65, 22.821], [3.626, 3.397, 20.118], [7.084, 2.989, 22.335], [3.758, 5.674, 19.262], [6.869, 2.632, 20.178], [8.84, 5.838, 24.346], [8.911, 9.278, 20.732], [7.09, 5.515, 22.53], [6.687, 3.707, 18.449], [10.016, 5.554, 16.571], [8.521, 7.424, 13.853], [0.866, 1.167, 13.643], [5.868, 7.224, 19.776], [6.5, 1.863, 14.666], [4.455, 9.339, 15.874], [0.197, 7.909, 13.226], [4.385, 0.389, 14.391], [5.574, 6.255, 14.387], [5.979, 9.686, 18.075], [7.423, 0.954, 12.99], [7.428, 0.752, 19.622], [0.853, 6.162, 14.153], [3.768, 5.381, 13.687], [8.835, 0.383, 17.939], [2.175, 8.975, 17.057], [9.041, 4.791, 14.082], [1.539, 5.182, 15.81], [6.979, 8.756, 15.694], [4.631, 1.898, 16.6]]}, "run_times": ["melt and quench of 2 cells with the learned potential PET-MAD, 64 runs (164 atoms): 2,056 to 6,137 s each on 4 vCPUs (AMD EPYC, Intel Xeon).", "r²SCAN relaxation, 128 runs (164 atoms): 102 to 1,683 s each on 16 vCPUs (AMD EPYC, Intel Xeon).", "HSE06 single point, 4 runs (164 atoms): 392 to 1,036 s each on 16 vCPUs (AMD EPYC, Intel Xeon)."]}